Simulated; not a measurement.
{"formula": "MgPd3In3", "space_group": "R-3m", "property": "optical response and colour of a metal", "method": {"name": "r²SCAN", "program": "dft", "known_error": "In our tests on 21 metals, its reflectance near 633 nm missed the measured one by 4 percentage points in the median, but by 19 to 28 in copper, TiN and AuAl₂, and in an earlier test by 38 in VN."}, "notes": ["The spectrum is that of independent particles, without local fields or spin–orbit coupling. The free electrons' damping isn't calculated, but taken as 0.1 eV. The transitions between bands are smeared by 0.1 eV, and their lifetimes, which would smooth peaks and dips, are left out.", "A reflectance is a flat surface's at normal incidence, and the colour is that of its mirror reflection in daylight. They and ε are means over polarisations. The film is free-standing and has that mean ε, and the sunlight is AM1.5G. The sphere is far smaller than the wavelength, and a value for a range is a mean over photon energy.", "The lowest plasmon is taken as the first energy at which ε₁ rises through zero with an ε₂ under 2, or under 5 if that zero is sharp. The strongest peak of energy loss can lie far higher. Over 8 eV ε₁ often grazes zero, so the plasmon can be many eV wide, and another zero could have counted. Its energy hasn't been tested against measurement."], "structure": {"cell": {"a": 9.116, "c": 5.548}, "sites": [["Mg", "3a", 0, 0, 0], ["Pd", "9d", 0.5, 0, 0.5], ["In", "9e", 0.5, 0, 0]], "relaxed_in": "r²SCAN", "starting_structure": "a calculated one from the Alexandria database"}, "values": {"unscreened_plasma_energy_of_free_electrons_eV": 7.14, "least_unscreened_plasma_energy_over_polarisations_eV": 7.06, "polarisation_of_plasmon_and_onset": "none, as they are those of the mean ε", "lowest_plasmon_eV": 11.53, "interband_onset_eV": null, "reflectance_percent": {"450 nm": 48, "550 nm": 53, "633 nm": 62, "650 nm": 67}, "permittivity_at_633_nm": {"ε1": -6.3, "ε2": 6.5}, "interband_ε2": {"0.5 eV": 52, "0.75 eV": 17, "1 eV": 8.5, "1.25 eV": 7.8, "1.5 eV": 6.0, "2 eV": 6.3, "3 eV": 7.1, "5 eV": 5.8}, "plasmonic_quality_−ε1/ε2_at_633_nm": 0.97, "colour_CIELAB": {"L*": 79, "a*": 0, "b*": 6, "C*": 6}, "sunlight_absorbed_by_an_opaque_piece_percent": 27, "daylight_through_a_10_nm_film_percent": 42, "width_of_hyperbolic_range_eV": 0.0, "absorption_of_a_small_sphere_in_water_um2_per_um3": {"400 to 700 nm": 32, "700 to 1350 nm": 2.9}, "mean_interband_ε2_from_800_to_2500_nm": 14}, "ground_state": {"method": "r²SCAN", "program": "dft", "energy_above_hull_meV_per_atom": 69, "magnetic_order": "none"}, "notes_on_the_results": {"notes": ["The free electrons' plasma energy is 7.14 eV (7.1 across c and 7.3 along c). The mean ε₁ first rises through zero at 3.97 eV, but with an ε₂ of 5.9 that is too damped to count as a plasmon. The lowest zero that is sharp, or has little loss, is the plasmon at 11.53 eV.", "Up to 8 eV, the mean ε₂ of the transitions between bands has a local peak of 9.3 at 2.3 eV. It is already over 1 at 0.3 eV, the lowest energy that is looked at, so no onset is given. A clear window, in which it stays under 1 just above the plasmon, is looked for only where the plasmon lies under 5 eV.", "At 633 nm, depending on the polarisation, it reflects 61% across c and 64% along c, a contrast of 3 points.", "The absorption of a small sphere of it in water has no strong, clear peak between 0.5 and 5 eV, but rises to 77 μm² per μm³ by 5 eV. The sphere's plasmon needs ε₁ near −3.5 and a small ε₂.", "From 3.75 eV to 4.48 eV, ε₁ is negative for one polarisation and positive for another. But to count as hyperbolic it has to be larger in size than ε₂ in both, and no such range is 0.05 eV wide. Within that stretch it comes nearest at 3.91 eV, where ε is −0.92 + 5.6i across c and 1.0 + 6.1i along c."]}, "run_times": {"this_property": ["r²SCAN single point with independent-particle optics (7 atoms, 8×8×8 k-mesh, 108 bands, k·p interpolation between the k-points): 77 s on 4 vCPUs (AMD EPYC)."]}}